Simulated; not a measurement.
{"film": "amorphous In–Ga–Zn oxide (In:Ga:Zn = 1:1:2)", "defect": "a proton", "series": "Protons in whole cells of amorphous In–Ga–Zn oxides, from film to film", "method": "Plane-wave PAW DFT in our DFT code, at the one k-point (¼, ¼, ¼) and at the film's own fixed lattice. r²SCAN found the structures, with the middle of a smooth cutoff at 330 eV in the searches and then at 540 eV. HSE06, DD-PBE0 and HISS are single points at those structures, at 510 eV. DD-PBE0 has 1/ε∞ = 0.28 of exact exchange, by the film's calculated ε∞, and HISS is a double range-separated hybrid. An even number of electrons was relaxed without spin, and then tested for a lower magnetic state in r²SCAN, but not in the hybrids. \"HSE06, relaxed\" has each structure converged again in HSE06. The search alone was at the k-point (½, ½, ½). A site is named by the metals about its O in the perfect film. The proton was relaxed from three starts on every O, and from more on the lower ones, with no anneal of the film. The hydride was relaxed in holes throughout the cell, and again about the lowest. A minimum or a hop wasn't kept if its atoms that move over 0.5 Å are 20 or more, and form a chain across the cell, and so join their own images. A glass can relax for good when it's disturbed. So at low or limiting minima the defect was undone and the film relaxed, and any gain of over 0.05 eV was added back there, and at each minimum that is nearer to that film than to the first. That test can miss a gain, so a low site may still owe some of its depth to one. It can also find a gain that a form hadn't taken, which puts that form too high. At −1, H was also searched throughout the cell as a hydroxyl beside two electrons that metals trap, mostly by drawing two metals together as the O between them made way. That search was at (¼, ¼, ¼), and passed over any form whose undoing left the glass itself lower. Each such form has its own correction for images. It had no hops, so how fast it arises is unknown. Hops between those minima were then tried in rounds, the likeliest to carry the flow first, by nudged elastic bands or from guessed saddles, and each saddle was converged and relaxed down both sides. It gets the lesser of their gains, and lies no lower than either. A converged elastic band also joins its own ends, at its top, and a low one that failed to was run longer, with twice the images. A band can step over a narrow saddle or a gain, or pass through a minimum or a hop that spans the cell, and so may join its ends too low. The search paired only minima whose O lie within 3.5 Å in the perfect film, and tried at most two hops between two O. But the film can shift two O together, so a last stage also allowed pairs whose O lie further apart, and any hop that was guessed to be low. It tried those that were likely to lower the way across, in up to six rounds. The long-range barrier is the top of the lowest way that was found from a site to its own periodic image, over the cell's lowest site, without the zero-point energy. The diffusivity D is that of one defect in equilibrium on the whole periodic network, as the mean of three axes. The search aims at the lowest way in any direction, so D is often that of one channel, which repeats from cell to cell. Rates are from harmonic transition-state theory with quantum modes and no thermal expansion, times Skodje and Truhlar's tunnelling factor for a parabolic barrier. A prefactor is one saddle's rate divided by exp(−barrier/kT), so it includes the zero-point energy, which the barrier leaves out. Every method's rate has r²SCAN's prefactor, in which any other mode within 15 cm⁻¹ of zero counts as 15. The modes are the whole cell's, at the search's settings. A site's share of the time includes its vibrations' free energy, and a rate from the lowest site counts only for that site's share. Only the sites and saddles that matter most were converged at 540 eV, and have their own hybrids and modes. The rest keep the search's energies, moved as those moved on average, though a hybrid can reorder them by a few tenths of an eV. A linear fit of ours, of the hybrids' energies to interatomic distances, then picked any further minima of charge +1 that a hybrid might put under the lowest, and up to three of those were converged too. One was passed over if it lay in another relaxed film, or if its own or a neighbour's undoing showed a gain in r²SCAN, or by that fit one of over half its depth in a hybrid. No value is the fit's. It also picked saddles to converge, where their assumed heights made a hybrid's way across seem too low or too high. A step's free energy is never taken as lower than that of either end. Where unconverged minima more than halved D in that way, the weightiest were converged too. A missed hop would make D too low, and a missed deeper site too high. A real film also has rarer and deeper sites than one cell, and other defects that trap, so fewer defects should move more slowly there. A formation energy has the Fermi level at the same method's conduction edge, with the atoms at rest, counts O from ½O₂ and H from ½H₂, and has Kumagai and Oba's correction for a charge's images, as the mean over the cell's converged structures at that charge. The level is the Fermi level at which the lowest forms that were found at the two charges tie, wherever they lie in the cell. It's counted from that edge, so one in the gap is negative. D at the edge is for the Fermi level at the conduction edge, if the proton freely becomes the cell's lowest hydride or, where that was searched, its lowest hydroxyl beside two trapped electrons, which are assumed not to move. It counts H's own three modes in each. A hydride can in fact hop, which may raise it by several decades where the (+1/−1) level is in the gap, while a lower form at −1 would lower it. In, Ga and Zn count as bonded to O within 2.65, 2.35 and 2.5 Å, and to H within 2.45, 2.2 and 2.25. A bond to O is broken or made if it passes that by 0.15 Å on both sides.", "film's_making": "The film is modelled by 8 cubic, periodic and stoichiometric cells of 162 atoms, with no surface and no hydrogen of their own. A learned potential cooled each from a melt, at 30 K/ps from 1,900 to 700 K, at no pressure. Most compositions were cooled more slowly, but those like this one then tend to crystallise. r²SCAN relaxed the cells to zero pressure, though a cube keeps a shear stress of about 1 GPa, and aged them: it put a vacancy (neutral, and +2) or a proton at each O, or a hydride beside each metal atom, relaxed, undid that and relaxed again, and kept any form that was over 0.04 eV lower with no O–O or metal–metal bond. A wider search can still find lower ones. A sputtered or ALD film isn't made so, and its structure may differ.", "known_errors": "In six cells of different compositions, r²SCAN's search went on with more starts at every O and about 70% more hops, but within its limits on which minima it pairs. That moved the barrier by at most 0.04 eV (3%), and D at 300 °C by at most 0.4 of a decade. An anneal by a learned potential, of 32 ps at up to 900 K, then led to a deeper site in two, by 0.12 and 0.18 eV (9 and 15% of the barrier, and about a decade in D), or in all six, by up to 0.5, if changes that span the cell count. In 14 cells the lowest site and the two weightiest saddles were converged again in a cell eight times as large, in r²SCAN at the lower cutoff and with no new search. The heights of 27 saddles moved by 0.12 eV (root mean square; 9% of the mean barrier), and by up to 0.3, while 1 didn't converge. None of those cells was of lowered density. Some of a site's depth in a hybrid may be a gain of the film's that r²SCAN lacks. The remaining tests were of single hops in such films. At the full cutoff and with opposite finite differences, 12 hops' r²SCAN prefactors moved by 0.08 of a decade (root mean square; 20%), but the harmonic approximation itself wasn't tested. At the same structures, 31 r²SCAN barriers differed in VASP by 0.05 eV (root mean square; 6%). Against the RPA at the same structures, 36 barriers of defects with H were on average 12% lower in r²SCAN, and 7 to 8% in HSE06 and DD-PBE0, while HISS's scattered by 12%. For 24 of bare vacancies, the root mean square difference was 5% in HSE06 and DD-PBE0, 10% in r²SCAN and 14% in HISS.", "lab_check": "For H⁺ in crystalline In₂O₃, HSE06's diffusivity at 450 °C was 6 times the measured one, within our bar of 30 times, but its activation energy was 44% (0.21 eV) too high, which misses our bar of 25%. In amorphous InGaZnO₄, HSE06's diffusivity (a geometric mean of eight cells) was off from four measured ones by a factor of 12 (from the logarithms' root mean square), within the bar of 30, being about 12 times too low at 100 °C and 19 times too high at 400. Its activation energy was 54% (0.44 eV) over the slope through those four, which misses the bar of 25%, and the other methods' were 46 to 68% over. The search was widened after the first comparison, in which HSE06 had a factor of 14 and 61%. The four are from one study, by way of a later paper's figure, of films rich in H whose ratio we took to be 1:1:1, and don't lie on one line: deuterium's slope up to 200 °C is 0.89 eV, and H's from 300 °C is 1.29. In crystalline ZnO, where we set no bar as measured slopes disagree, HSE06's diffusivity at 300 °C was about 85 times two measured ones, which traps may lower. Models of films' anneals and transistors' drift that were built on like calculations have missed their tests against measurements.", "cell": {"name": "cell 3", "atoms": "In18 Ga18 Zn36 O90", "side_Å": 12.61, "film's_density_g/cm³": 5.67, "defects_per_cm³": "5e+20"}, "search": "408 relaxations and 370 tried hops (10 of them in the last stage) gave 342 minima and 287 saddles that were kept. Of those, 6 sites and 17 tops were converged at 540 eV and kept, which in r²SCAN at 300 °C have 99% of the defect's time and 83% of the resistance. The main ones are given.", "lowest_sites": [{"site": "O 156 (In2Zn)", "hydrogen": [{"nearest_O_Å": 0.982, "next_O_Å": 1.92, "between_those_O_Å": 2.89, "nearest_O's_metals": "Zn at 1.95 Å (4 O), In at 2.25 Å (6 O)", "Bader_charge_e": 0.6}], "film's_change": {"furthest_move": "Zn by 1.44 Å", "move_over_0.5_Å": "2 Zn, 1 In and 2 O", "bonds_broken": "1 In–O and 3 Zn–O", "bonds_made": "3 In–O and 4 Zn–O"}, "over_the_lowest_eV": {"r²SCAN": 0.0, "HSE06": 0.03, "DD-PBE0": 0.04, "HISS": 0.14, "HSE06, relaxed": 0.04}, "share_of_the_defect's_time_in_r²SCAN": {"100 °C": "94%", "400 °C": "78%"}}, {"site": "O 74 (GaZn2)", "hydrogen": [{"nearest_O_Å": 0.989, "next_O_Å": 1.77, "between_those_O_Å": 2.63, "nearest_O's_metals": "Ga at 1.88 Å (4 O), Zn at 1.95 Å (4 O)", "Bader_charge_e": 0.62}], "film's_change": {"furthest_move": "Zn by 0.43 Å", "bonds_broken": "1 Zn–O"}, "over_the_lowest_eV": {"r²SCAN": 0.07, "HSE06": 0.0, "DD-PBE0": 0.01, "HISS": 0.03, "HSE06, relaxed": 0.0}, "share_of_the_defect's_time_in_r²SCAN": {"100 °C": "4%", "400 °C": "12%"}}, {"site": "O 112 (GaZn2)", "hydrogen": [{"nearest_O_Å": 0.996, "next_O_Å": 1.71, "between_those_O_Å": 2.58, "nearest_O's_metals": "Ga at 1.93 Å (5 O), Zn at 2.06 Å (4 O), Zn at 2.29 Å (4 O)", "Bader_charge_e": 0.62}], "film's_change": {"furthest_move": "Zn by 0.32 Å"}, "over_the_lowest_eV": {"r²SCAN": 0.08, "HSE06": 0.0, "DD-PBE0": 0.0, "HISS": 0.03, "HSE06, relaxed": 0.0}, "share_of_the_defect's_time_in_r²SCAN": {"100 °C": "1%", "400 °C": "4%"}}, {"site": "O 76 (InZn3)", "hydrogen": [{"nearest_O_Å": 0.984, "next_O_Å": 1.81, "between_those_O_Å": 2.79, "nearest_O's_metals": "Zn at 1.93 Å (4 O), Zn at 2.05 Å (5 O), Zn at 2.06 Å (4 O)", "Bader_charge_e": 0.61}], "film's_change": {"furthest_move": "In by 1.30 Å", "move_over_0.5_Å": "1 In and 1 Zn", "bonds_broken": "2 In–O and 2 Zn–O", "bonds_made": "2 In–O and 3 Zn–O"}, "over_the_lowest_eV": {"r²SCAN": 0.1, "HSE06": 0.02, "DD-PBE0": 0.01, "HISS": 0.0, "HSE06, relaxed": 0.03}, "share_of_the_defect's_time_in_r²SCAN": {"100 °C": "0%", "400 °C": "1%"}}], "lowest_way_across_in_r²SCAN": {"steps": 16, "sites": "O 155 (InGaZn2), O 114 (Zn4), O 127 (InGaZn2), O 84 (Zn4), O 160 (GaZn3), O 74 (GaZn2), O 112 (GaZn2), O 80 (Ga2Zn), O 155 (InGaZn2)"}, "limiting_steps": [{"step": "the proton moves to another O", "top": "a saddle", "sites": ["InGaZn", "Zn4"], "H_moves_Å": 1.59, "film's_change": {"furthest_move": "O by 0.72 Å", "move_over_0.5_Å": "1 O and 2 Zn", "bonds_broken": "2 Zn–O", "bonds_made": "1 Zn–O"}, "hydrogen": [{"nearest_O_Å": 1.216, "next_O_Å": 1.25, "between_those_O_Å": 2.38, "nearest_O's_metals": "Zn at 1.97 Å (4 O), Zn at 1.99 Å (4 O), Zn at 2.00 Å (4 O)", "Bader_charge_e": 0.6}], "atoms_within_3.5_Å_of_the_moving_H_xyz": "H 0.00 0.00 0.00; O -0.49 0.69 0.87; O 1.00 -0.56 -0.50; Zn 1.28 -0.01 1.48; Zn -0.82 2.10 -0.47; Ga 0.90 -2.41 -0.99; O -0.98 -2.28 -1.38; In 2.44 0.91 -1.17; O 0.90 2.44 -1.28; Zn -2.38 0.94 1.44; O -1.20 0.80 -2.58; Zn -2.24 -2.11 0.05; O 2.79 1.07 0.94; O 0.93 -3.17 0.78; O -3.00 -0.87 1.34; Zn -1.23 -1.10 -3.01; O -2.90 1.89 -0.31", "imaginary_wavenumber_cm⁻¹": 1075, "over_the_lowest_site_eV": {"r²SCAN": 1.11, "HSE06": 1.1, "DD-PBE0": 1.13, "HISS": 1.24, "HSE06, relaxed": 1.1}, "prefactor_from_r²SCAN's_lowest_site_THz": {"100 °C": 470.0, "200 °C": 190.0, "300 °C": 110.0, "400 °C": 74.0}, "share_of_the_network's_resistance_in_r²SCAN": {"100 °C": "60%", "400 °C": "33%"}}, {"step": "the proton turns on its O", "top": "a saddle", "sites": ["InGaZn2"], "H_moves_Å": 2.33, "film's_change": {"furthest_move": "O by 0.40 Å"}, "hydrogen": [{"nearest_O_Å": 0.973, "next_O_Å": 1.98, "between_those_O_Å": 2.95, "nearest_O's_metals": "Ga at 1.95 Å (5 O), In at 2.18 Å (6 O)", "Bader_charge_e": 0.58}], "atoms_within_3.5_Å_of_the_moving_H_xyz": "H 0.00 0.00 0.00; O -0.94 -0.24 0.07; O 1.89 0.55 -0.23; Zn 0.66 1.95 0.35; Ga -1.01 -2.18 -0.12; Zn 2.04 -1.38 -0.46; O 0.50 -2.41 -1.14; O -0.72 2.52 -1.02; O 0.47 1.74 2.30; Zn -1.69 1.21 -2.09; In -2.99 0.14 0.73; O -0.65 -2.54 1.71; O -1.58 -0.63 -2.70", "imaginary_wavenumber_cm⁻¹": 205, "over_the_lowest_site_eV": {"r²SCAN": 0.98, "HSE06": 0.93, "DD-PBE0": 0.93, "HISS": 0.95, "HSE06, relaxed": 0.94}, "prefactor_from_r²SCAN's_lowest_site_THz": {"100 °C": 3.6, "200 °C": 4.0, "300 °C": 4.2, "400 °C": 4.4}, "share_of_the_network's_resistance_in_r²SCAN": {"100 °C": "30%", "400 °C": "25%"}, "sets_the_barrier_in": ["r²SCAN"]}, {"step": "the proton moves to another O", "top": "a saddle", "sites": ["GaZn2", "GaZn3"], "H_moves_Å": 2.68, "film's_change": {"furthest_move": "Zn by 1.10 Å", "move_over_0.5_Å": "1 Zn", "bonds_broken": "1 Zn–O", "bonds_made": "1 Zn–O"}, "hydrogen": [{"nearest_O_Å": 1.217, "next_O_Å": 1.26, "between_those_O_Å": 2.47, "nearest_O's_metals": "Ga at 1.93 Å (5 O), Zn at 2.01 Å (4 O), Zn at 2.04 Å (4 O)", "Bader_charge_e": 0.61}], "atoms_within_3.5_Å_of_the_moving_H_xyz": "H 0.00 0.00 0.00; O -0.74 0.20 -0.94; O 0.75 -0.12 1.00; Zn 0.62 1.64 -1.31; Zn 0.62 -2.10 0.91; Ga -2.43 0.60 -0.10; Zn -0.34 0.13 2.57; O -2.08 0.13 1.71; O 2.31 0.48 -1.49; Zn -0.94 -0.72 -2.75; Ga 2.73 -0.06 1.49; O -2.88 -1.47 -0.33; O 0.61 3.22 -0.31; O 2.60 -1.87 0.75; O -2.45 2.48 0.06", "imaginary_wavenumber_cm⁻¹": 1002, "over_the_lowest_site_eV": {"r²SCAN": 1.02, "HSE06": 1.0, "DD-PBE0": 1.03, "HISS": 1.13, "HSE06, relaxed": 1.01}, "prefactor_from_r²SCAN's_lowest_site_THz": {"100 °C": 940.0, "200 °C": 370.0, "300 °C": 210.0, "400 °C": 150.0}, "share_of_the_network's_resistance_in_r²SCAN": {"100 °C": "2%", "400 °C": "4%"}}, {"step": "the proton moves to another O", "top": "a saddle", "sites": ["Zn4", "GaZn3"], "H_moves_Å": 1.26, "film's_change": {"furthest_move": "Zn by 0.63 Å", "move_over_0.5_Å": "1 Zn", "bonds_broken": "2 Zn–O", "bonds_made": "1 Zn–O"}, "hydrogen": [{"nearest_O_Å": 1.236, "next_O_Å": 1.26, "between_those_O_Å": 2.48, "nearest_O's_metals": "Zn at 1.99 Å (4 O), Zn at 2.02 Å (4 O), Zn at 2.03 Å (4 O)", "Bader_charge_e": 0.6}], "atoms_within_3.5_Å_of_the_moving_H_xyz": "H 0.00 0.00 0.00; O 0.32 0.88 -0.80; O -0.18 -0.71 1.02; Ga 1.09 0.32 1.97; O -2.11 -0.24 -0.87; Zn -1.51 1.64 -0.68; Zn 2.28 0.37 -0.82; Zn -2.22 -1.10 0.89; O 2.52 -0.40 0.90; Zn 1.67 -2.14 0.89; Zn -1.29 -1.55 -2.10; O 0.61 2.06 2.13; Zn 0.42 1.09 -2.80; O 2.09 -0.03 -2.75; O 1.95 -2.55 -1.33", "imaginary_wavenumber_cm⁻¹": 1100, "over_the_lowest_site_eV": {"r²SCAN": 0.89, "HSE06": 0.97, "DD-PBE0": 1.01, "HISS": 1.2, "HSE06, relaxed": 0.99}, "prefactor_from_r²SCAN's_lowest_site_THz": {"100 °C": 720.0, "200 °C": 230.0, "300 °C": 120.0, "400 °C": 80.0}, "share_of_the_network's_resistance_in_r²SCAN": {"100 °C": "0%", "400 °C": "2%"}, "sets_the_barrier_in": ["HSE06", "DD-PBE0", "HISS", "HSE06, relaxed"]}], "long-range_barrier_eV": {"r²SCAN": 0.98, "HSE06": 0.97, "DD-PBE0": 1.01, "HISS": 1.2, "HSE06, relaxed": 0.99}, "its_range_across_methods": {"eV": 0.23, "percent_of_their_mean": 23}, "that_barrier_plus_the_lowest_site's_formation_energy_eV": {"r²SCAN": -0.15, "HSE06": 0.07, "DD-PBE0": 0.51, "HISS": 0.58, "HSE06, relaxed": 0.13}, "level_(+1/−1)_between_the_lowest_forms,_with_H⁻_alone_at_−1,_from_the_conduction_edge_eV": {"r²SCAN": 1.12, "HSE06": 0.95, "DD-PBE0": 0.53, "HISS": 0.58, "HSE06, relaxed": 0.91}, "that_level_with_the_lower_of_H⁻_and_a_hydroxyl_beside_two_trapped_electrons_eV": {"r²SCAN": 0.97, "HSE06": 0.74, "DD-PBE0": 0.34, "HISS": 0.45, "HSE06, relaxed": 0.7}, "methods_agree_on_that_one's_sign": true, "diffusivity": {"100 °C": {"log10_of_D_in_cm²/s": {"r²SCAN": -14.5, "HSE06": -14.1, "DD-PBE0": -14.2, "HISS": -15.3, "HSE06, relaxed": -14.1}, "range_in_decades": 1.2, "log10_of_D_at_the_edge": "the same", "proton's_over_deuteron's_in_r²SCAN": 2.8}, "200 °C": {"log10_of_D_in_cm²/s": {"r²SCAN": -11.7, "HSE06": -11.5, "DD-PBE0": -11.6, "HISS": -12.5, "HSE06, relaxed": -11.5}, "range_in_decades": 1.0, "log10_of_D_at_the_edge": "the same", "proton's_over_deuteron's_in_r²SCAN": 2.2}, "300 °C": {"log10_of_D_in_cm²/s": {"r²SCAN": -9.9, "HSE06": -9.8, "DD-PBE0": -9.9, "HISS": -10.7, "HSE06, relaxed": -9.8}, "range_in_decades": 0.9, "log10_of_D_at_the_edge": "the same", "proton's_over_deuteron's_in_r²SCAN": 1.9}, "400 °C": {"log10_of_D_in_cm²/s": {"r²SCAN": -8.6, "HSE06": -8.6, "DD-PBE0": -8.7, "HISS": -9.4, "HSE06, relaxed": -8.6}, "range_in_decades": 0.8, "log10_of_D_at_the_edge": "the same", "proton's_over_deuteron's_in_r²SCAN": 1.8}}, "Arrhenius_fit_of_D": {"activation_energy_eV": {"r²SCAN": 0.97, "HSE06": 0.92, "DD-PBE0": 0.91, "HISS": 0.99, "HSE06, relaxed": 0.91}, "log10_of_D0_in_cm²/s": {"r²SCAN": -1.4, "HSE06": -1.8, "DD-PBE0": -1.9, "HISS": -2.0, "HSE06, relaxed": -1.8}}, "notes": ["The defect was undone at 41 minima of charge +1, and gains of up to 0.13 eV were added back at 1 of all 342."], "run_times": ["rough r²SCAN relaxations of a search, in our DFT code, 40 runs (162 atoms): 44 to 226 s each on 4 vCPUs (AMD EPYC, Intel Xeon).", "rough r²SCAN searches for saddles, from guesses or nudged elastic bands, with their descents, in our DFT code, 120 runs (163 atoms): 616 to 4,970 s each on 4 vCPUs (AMD EPYC, Intel Xeon).", "rough r²SCAN searches for saddles, from guesses or nudged elastic bands, with their descents, in our DFT code, 10 runs (163 atoms): 67 to 730 s each on 8 vCPUs (AMD EPYC, Intel Xeon).", "rough r²SCAN relaxations of a search, in our DFT code, 7 runs (162 atoms): 28 to 90 s each on 8 vCPUs (AMD EPYC, Intel Xeon).", "r²SCAN relaxation and single point, in our DFT code, 6 runs (163 atoms): 13 to 25 s each on one H200.", "single points in HSE06, DD-PBE0, HISS, with the search for lower states, in our DFT code, 17 runs (163 atoms): 37 to 84 s each on one H200.", "HSE06 relaxation and single point, in our DFT code, 6 runs (163 atoms): 21 to 33 s each on one H200.", "the whole cell's rough r²SCAN force constants, by finite differences, in our DFT code, 17 runs (163 atoms): 113 to 180 s each on one H200.", "r²SCAN saddle search and single point, in our DFT code, 11 runs (163 atoms): 12 to 23 s each on one H200.", "HSE06 saddle search and single point, in our DFT code, 11 runs (163 atoms): 28 to 47 s each on one H200.", "the molecule H₂ in each method, in our DFT code (2 atoms): 43 s on one H200.", "r²SCAN saddle search and single point, in our DFT code, 6 runs (163 atoms): 183 to 227 s each on 8 vCPUs (AMD EPYC).", "single points in HSE06, DD-PBE0, HISS, with the search for lower states, in our DFT code, 6 runs (163 atoms): 38 to 58 s each on one H100.", "HSE06 saddle search and single point, in our DFT code, 6 runs (163 atoms): 26 to 58 s each on one H100.", "the whole cell's rough r²SCAN force constants, by finite differences, in our DFT code, 6 runs (163 atoms): 116 to 159 s each on one H100."]}